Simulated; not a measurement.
{"formula": "Y8Ge3AsTe4", "space_group": "R-3m", "property": "surface energy and work function", "of": {"face": "(0 0 0 1)", "terminations": ["half a plane of Te, with 4 Y at 1.98 Å beneath it as cut", "half a plane of Te, with 4 Y at 1.98 Å beneath it as cut"]}, "method": {"name": "r²SCAN+rVV10 on a slab", "program": "dft", "known_error": "In our r²SCAN tests, work functions were 0.2 eV too low on average and up to 0.7 (37 faces of 16 crystals), and five elements' mean surface energies within 21% of measurement; compounds' are untested."}, "notes": ["The surface stress is rough: in our test on one face of a metal, it went from 0.8 to 1.9 N/m with the mesh and the thickness.", "The cut leaves half of one plane on each side, and a face that ends in a whole plane can have very different values.", "The cut breaks 19.4 Y–Te (3.12 to 3.15 Å) bonds per nm², for the two new faces together.", "The slab's two sides end in the same planes, but their atoms may lie differently, so its energy and stress are their means, and any pair of numbers has one for each.", "The slab is bare and stoichiometric. A learned potential (PET-OMat) chose its cut and starting positions, from which r²SCAN+rVV10 relaxed it, with its middle held. A reconstruction may have been missed, and no other thickness was tried.", "The values leave out spin–orbit coupling."], "values": {"mean_surface_energy_J_per_m2": 1.18, "work_function_eV": [4.67, 4.64], "mean_tensile_surface_stress_averaged_over_directions_N_per_m": 0.0, "outer_atoms_move_out_from_slab_middle_A": [{"Te": -0.06}, {"Te": -0.05}]}, "structure": {"cell": {"a": 8.446, "c": 21.154}, "sites": [["Y", "6c", 0, 0, 0.24], ["Y", "18h", 0.1651, 0.8349, 0.0937], ["Ge", "9d", 0.5, 0, 0.5], ["As", "3b", 0, 0, 0.5], ["Te", "3a", 0, 0, 0], ["Te", "9e", 0.5, 0, 0]], "relaxed_in": "r²SCAN+rVV10", "starting_structure": "a calculated one from the Alexandria database", "slab": {"atoms": 32, "thickness_A": 14.1, "surface_cell": {"a": 8.45, "b": 8.45, "gamma": 120.0}}}, "ground_state": {"method": "r²SCAN+rVV10", "program": "dft", "energy_above_hull_meV_per_atom": 0, "magnetic_order": "none"}, "run_times": {"this_property": ["The learned potential PET-OMat, first guess at the structure, which DFT may not use (16 atoms): 7 s on 4 vCPUs (AMD EPYC).", "The learned potential PET-OMat, screening and relaxations of candidate slabs, 3 runs (at most 112 atoms): from 33 s (1 face) to 2.7 min (13 faces) on 16 vCPUs, summing to 4.0 min.", "r²SCAN+rVV10 relaxation in a fixed cell, 3 runs (32 atoms, 25 k-points, cell with vacuum): from 47 s (4 steps) to 2.5 min (5 steps) on 16 vCPUs (Intel Xeon), summing to 4.9 min.", "r²SCAN+rVV10 single point, 6 runs: from 53 s (16 atoms, 490 k-points) to 2.3 min (16 atoms, 539 k-points) on 16 vCPUs (Intel Xeon), summing to 7.5 min.", "Together these used 4.4 vCPU-hours.", "These runs were for 3 cuts of its faces together."]}}